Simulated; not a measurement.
{"formula": "FeAuBr4", "space_group": "P-42c", "property": "electric field gradients and quadrupole couplings", "method": {"name": "r²SCAN+U+rVV10 (U = 2.5 eV on Fe)", "program": "dft", "known_error": "These runs use the DFT code's usual PAW data, as the ground state did."}, "notes": ["The gradients are for atoms at rest. Vzz is the tensor's principal value of largest size. A coupling is the size of eQVzz/h, for the isotope's tabulated quadrupole moment Q (Stone, IAEA, INDC(NDS)-0833, 2021).", "Spin–orbit coupling is left out, which can move the gradients at and beside Au. In our tests it moved some heavy elements' by next to nothing, and Bi's in Bi₂Se₃ by over half.", "The gradients are those of the magnetic state, whose order, uneven filling of the orbitals or slight distortion can give a site a gradient or an asymmetry that the structure's symmetry forbids. Where it makes a site's atoms differ, the largest is given. An NQR line leaves out the hyperfine field of that order, which would split it.", "The remaining notes are on the crystal's structure and ground state.", "In our tests on five chlorides and bromides, the gap in r²SCAN with a U was up to 1.5 eV too narrow.", "r²SCAN+U+rVV10 can choose the wrong magnetic order, or give one to a crystal that really has none."], "values": {"sites": {"Fe": {"Vzz_1e21_V_per_m2": -3.43, "asymmetry": 0.01}, "Au": {"Vzz_1e21_V_per_m2": -1.56, "asymmetry": 0.0, "Vzz_axis": "along c", "isotope": "197Au", "quadrupole_coupling_size_MHz": 20.7, "highest_NQR_line_MHz": 10.3}, "Br": {"Vzz_1e21_V_per_m2": -22.9, "asymmetry": 0.66, "isotope": "79Br", "quadrupole_coupling_size_MHz": 171, "highest_NQR_line_MHz": 91.3}}}, "structure": {"cell": {"a": 5.743, "c": 11.042}, "sites": [["Fe", "2b", 0.5, 0, 0.25], ["Au", "2e", 0, 0, 0], ["Br", "8n", 0.2612, 0.2742, 0.6326]], "relaxed_in": "r²SCAN+U+rVV10 (U = 2.5 eV on Fe)", "starting_structure": "a calculated one from the Alexandria database"}, "ground_state": {"method": "r²SCAN+U+rVV10", "program": "dft", "energy_above_hull_meV_per_atom": 130, "magnetic_order": "antiferromagnetic"}, "notes_on_the_results": {"notes": ["By Löwdin's projections in the DFT code, Au's d orbitals hold 9.84 electrons, and dxy + dx²−y² − (dxz + dyz)/2 − dz² is −0.02, with z along the axis of Vzz. These counts move charge from anions to cations, so they compare only between sites with like neighbours, and to about 0.03 electron. A positive imbalance makes Vzz more positive, but uneven p orbitals, which aren't counted, often outweigh it.", "The gradient at Au is less sure than the known error says. Those of linear gold(I) were 11 to 38% too small, and those of square-planar gold(III) up to 1.9 mm/s off, most of all where the measured one is near zero."]}, "run_times": {"this_property": ["r²SCAN+U+rVV10 single point with electric field gradients (12 atoms, 100 k-points, spin-polarised): 2.4 min on 4 vCPUs (Intel Xeon).", "r²SCAN+U+rVV10 single point (12 atoms, 100 k-points, spin-polarised): 52 s on 16 vCPUs (Intel Xeon).", "Together these used 23 vCPU-minutes."]}}